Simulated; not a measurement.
{"formula": "ScCoNiIn", "space_group": "F-43m", "property": "magnetocrystalline anisotropy and orbital moments", "method": {"name": "r²SCAN with spin–orbit coupling, in the projected form, by second variation, summed by tetrahedra", "program": "dft", "known_error": "On 20 ferromagnetic metals in our tests, given their measured structures and orders, it had the measured easy direction for 16 and the anisotropy constant within a factor of two for 10, but another order can reverse its sign. r²SCAN has no unique form for spins that can tilt. On 60 random magnets with small cells, in the DFT code but with smearing, older PAW data and coarser k-meshes, the spin–orbit part in its multicollinear form, which we trust less, differed from the projected form's by a median of 21%, and had the other sign for 6. In the projected form, second variation came within 10% of self-consistent runs for 56 of the 58 of those that had both."}, "notes": ["The anisotropy is for 0 K, and includes the dipolar energy. We haven't tested the orbital moments against measurements.", "The remaining notes are on the crystal's structure and ground state.", "r²SCAN puts the magnetic metals Cr, Fe and Co too low in energy beside many of their compounds, so one that has been made can seem unstable, most of all where that element is among its competing phases.", "r²SCAN can give a metal moments that are too large, or that the real one lacks, and can choose the wrong order."], "caution": "The crystal's structure or ground state is in some doubt; see the notes after the results.", "values": {"anisotropy_constant_MJ_per_m3": -0.12, "anisotropy_energy_meV_per_magnetic_atom": -0.044, "easy_plane_at_right_angles_to": "c", "direction_is_clear_of_the_k_point_error": true, "orbital_moments_μB": {"spins along c": {"Co": 0.059, "Ni": 0.022}, "spins along a": {"Co": 0.062, "Ni": 0.011}}}, "structure": {"cell": {"a": 6.25}, "sites": [["Sc", "4a", 0, 0, 0], ["Co", "4c", 0.25, 0.25, 0.25], ["Ni", "4d", 0.75, 0.75, 0.75], ["In", "4b", 0.5, 0.5, 0.5]], "relaxed_in": "r²SCAN", "starting_structure": "a calculated one from the Open Quantum Materials Database"}, "ground_state": {"method": "r²SCAN", "program": "dft", "energy_above_hull_meV_per_atom": 23, "magnetic_order": "antiferromagnetic"}, "notes_on_the_results": {"notes": ["In the calculated order, spins are opposed in 2/3 of the Co–Co pairs at 4.42 Å and in none at 6.25 Å. The real crystal's pattern can be another.", "Spin–orbit coupling is added to the collinear state by second variation. In r²SCAN the spin moments within atomic spheres are Co ±1.56, Ni ±0.21 μB.", "The spins lie in the plane at right angles to c. Along c they cost 0.044 meV per magnetic atom more, so K = −0.116 MJ/m³, to within about 0.006 from the k-points and how they are summed. The order has less symmetry than the crystal, and this is for the domain whose spins are reversed by the shortest step along [011] and kept by that along [110].", "In meV per magnetic atom, the energy along a less that along c is made of −0.0338 from spin–orbit coupling in second variation with smearing, −0.0010 from removing the smearing and −0.0094 from the dipolar fields between the atoms (without a sample's shape). Half the change in each element's spin–orbit energy is Sc +0.0047, Co −0.0401, Ni −0.0134, In +0.0144. That splits what two elements cause together equally between them, and would add up to the first part if second order were exact.", "Orbital moments are means over a site's atoms, projected on orthogonalised (Löwdin) atomic orbitals, in second variation, and positive where parallel to the atom's spin.", "The dipolar part is summed over the spin density of the run without spin–orbit coupling. It leaves out each atom's field on itself, taking an atom to be all the points that lie nearest to it. With touching spheres as the atoms, it would be −0.0089 meV per magnetic atom, in place of −0.0094.", "In its projected form, r²SCAN sees the spin density only along the direction that is being tested, so a tilt of the spins away from that direction has no exchange field.", "The finest k-mesh has 3,456 points. The directions' energies are summed on it by tetrahedra, which have no smearing but converge more slowly with the k-mesh. The density, the spin and orbital moments and the elements' shares have a Gaussian smearing of 0.1 eV. The PAW data and the cutoff, of 561 eV, are the defaults of the DFT code.", "The remaining notes are on the crystal's structure and ground state.", "In its magnetic order, a distortion strains the crystal by up to 0.2%, which is averaged out in the structure that is given."]}, "run_times": {"this_property": ["r²SCAN single point (8 atoms, 432 k-points, spin-polarised): 86 s on 4 vCPUs (Intel Xeon).", "NumPy and SciPy, dipolar sum over the spin density: 9 s on 4 vCPUs (Intel Xeon).", "r²SCAN single point with force-theorem magnetic anisotropy, continued from the converged state (8 atoms, 432 k-points, 3,456-point k-mesh for the non-self-consistent bands, spin-polarised): 13 min on 4 vCPUs (Intel Xeon).", "Together these used 60 vCPU-minutes."]}}